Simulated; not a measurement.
{"formula": "Cs3RbMn2I8", "space_group": "P-3m1", "property": "Bader charges", "method": {"name": "r²SCAN+U+rVV10 (U = 1.7 eV on Mn), with Bader's analysis of the density", "program": "our DFT code", "known_error": "In our tests on over 100 crystals, our DFT code's and VASP's mean charges of an element differed by 0.01 e in the median, and by about 0.3 e at most, in perchlorates, where our DFT code's match a calculation with all the electrons."}, "notes": ["A Bader charge is not an oxidation state: in a salt it's usually smaller, and in an alloy it also counts how the atoms share the space.", "Our own script averages the atoms' charges, and gives any maximum of the density on a bond between two like atoms of a non-metal or metalloid to those atoms.", "The values leave out spin–orbit coupling.", "The remaining notes are on the crystal's structure and ground state.", "In our tests on five chlorides and bromides, the gap in r²SCAN with a U was up to 1.5 eV too narrow.", "With spin–orbit coupling a gap in r²SCAN+U+rVV10 is usually too narrow, so it needn't be nearer the real one than the gap without.", "r²SCAN+U+rVV10 can choose the wrong magnetic order, or give one to a crystal that really has none."], "caution": "The crystal's structure or ground state is in some doubt; see the notes after the results.", "structure": {"cell": {"a": 8.604, "c": 10.833}, "sites": [["Cs", "1a", 0, 0, 0], ["Cs", "2d", "1/3", "2/3", 0.4013], ["Rb", "1b", 0, 0, 0.5], ["Mn", "2d", "1/3", "2/3", 0.8192], ["I", "2d", "1/3", "2/3", 0.0629], ["I", "6i", 0.1696, 0.8304, 0.7096]], "relaxed_in": "r²SCAN+U+rVV10 (U = 1.7 eV on Mn)", "starting_structure": "a calculated one from the Alexandria database"}, "values": {"mean_charges_e": {"Cs": 0.86, "Rb": 0.79, "Mn": 1.17, "I": -0.72}, "mean_basin_volumes_Å3": {"Cs": 45.5, "Rb": 26.8, "Mn": 16.3, "I": 60.6}}, "ground_state": {"method": "r²SCAN+U+rVV10", "program": "our DFT code", "energy_above_hull_meV_per_atom": 75, "magnetic_order": "antiferromagnetic"}, "notes_on_the_results": {"notes": ["The remaining notes are on the crystal's structure and ground state.", "The ground state's band edges weren't searched for again with spin–orbit coupling, so its gap with that may be too wide."]}, "run_times": {"this_property": ["Our DFT code, r²SCAN+U+rVV10 single point with Bader charges (28 atoms, 36 k-points, spin-polarised): 4.5 min on 16 vCPUs (Intel Xeon)."]}}